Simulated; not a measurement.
{"formula": "CsLu2F8", "space_group": "Cmmm", "property": "relaxed structure and formation energy", "method": {"name": "r²SCAN", "program": "dft", "known_error": "On oxides and halides in our tests, it missed measured formation enthalpies by 0.07 eV per atom and volumes by 1% on average. Its competing phases and elements may have used any of our builds. Put on one zero, their energies agreed within 0.13 meV per atom in nine of ten, but about one magnetic run in fifty ended in another state."}, "notes": ["A learned potential took the relaxation's first steps, and DFT finished it. No distortion of lower symmetry was looked for, except any that an order of spins or orbitals brings, so the crystal may be unstable against one.", "The hull is built from a list of measured and predicted phases of these elements, in the same method. Most of those were relaxed by a learned potential and then loosely by DFT, which in a few left the potential's cell as it was.", "A label such as F1 counts that element's sites, in the structure's order.", "The formation energy is relative to bcc Cs, hcp Lu (ferromagnetic in r²SCAN, unlike the real metal; the moments lower that metal by about 25 meV per Lu atom) and F₂ molecules.", "Our list of phases has no other structure of this formula, so none was compared.", "r²SCAN puts Lu's filled 4f levels above fluorine's 2p band, so a fluoride's gap can be too narrow in r²SCAN. In our tests two Lu fluorides' gaps lay 1.2 to 1.3 eV under those with Y in place of Lu, against 0.2 to 0.3 in HSE06.", "Its gap is called direct or indirect in the zone of the magnetic cell, which is twice as large as the crystal's primitive cell and folds its bands.", "Where the moments lie on non-metals, the gap in r²SCAN can be far narrower than a hybrid functional's.", "r²SCAN can choose the wrong magnetic order, or give one to a crystal that really has none."], "values": {"formation_energy_eV_per_atom": -3.767, "energy_above_hull_meV_per_atom": 10, "cohesive_energy_eV_per_atom": 5.26, "band_gap_eV": 1.09, "gap_is_direct": false, "least_direct_gap_eV": 1.18, "density_g_per_cm3": 6.3, "volume_Å3_per_atom": 15.2, "magnetic_order": "antiferromagnetic", "kind_of_order_is_decided_in_this_method": true, "net_moment_μB_per_formula_unit": 0.0, "dimensions_of_bonding": 3, "is_polar": false, "nearest_neighbours_Å": {"F–F": 1.93, "Lu–F": 2.17, "Cs–F": 3.03}, "neighbours": {"Cs": "14 F (8 at 3.03, 2 at 3.19 and 4 at 3.61 Å) [4 more F at 4.25 Å]", "Lu": "8 F (4 at 2.17, 2 at 2.23 and 2 at 2.42 Å)", "F1": "2 Lu at 2.17 Å (164° apart) and 1 Cs at 3.19 Å", "F2": "1 F at 1.93 Å, 2 Lu at 2.42 Å and 2 Cs at 3.61 Å", "F3": "2 Lu at 2.17 and 2.23 Å (112° apart) and 2 Cs at 3.03 Å"}, "shortest_distances_of_other_pairs_Å": {"Lu–Lu": 3.65}, "lowest_mixture_of_other_formulas": [{"formula": "CsLu3F10", "space_group": "P6_3mc", "share_of_atoms": 0.849, "formation_energy_eV_per_atom": -4.224, "structure_is_by_analogy": true}, {"formula": "CsF3", "space_group": "R-3m", "share_of_atoms": 0.121, "formation_energy_eV_per_atom": -1.58, "structure_is_from": "our own calculations"}, {"formula": "F2", "space_group": "C2/c", "share_of_atoms": 0.03, "formation_energy_eV_per_atom": -0.048, "structure_is_from": "the Materials Project"}], "energy_above_that_mixture_meV_per_atom": 10}, "structure": {"cell": {"a": 6.828, "b": 11.427, "c": 4.286}, "sites": [["Cs", "2a", 0, 0, 0], ["Lu", "4j", 0, 0.3059, 0.5], ["F", "4i", 0, 0.2788, 0], ["F", "4l", 0, 0.5, 0.2749], ["F", "8q", 0.1921, 0.1479, 0.5]], "relaxed_in": "r²SCAN", "before_relaxation": {"source": "a guess, made by putting other elements into another crystal's structure, and relaxing or resizing it with learned potentials", "space_group": "Cmmm", "cell": {"a": 6.803, "b": 11.258, "c": 4.237}, "sites": [["Cs", "2a", 0, 0, 0], ["Lu", "4j", 0, 0.3121, 0.5], ["F", "4i", 0, 0.276, 0], ["F", "4l", 0, 0.5, 0.2532], ["F", "8q", 0.1904, 0.1477, 0.5]]}}, "notes_on_the_results": {"notes": ["Through its 8 F, Lu shares edges with 3 Lu, and corners with 2 Lu. That count leaves out Cs.", "The relaxed crystal is itself among the listed phases, one built by analogy with a form of CsPu₂F₈."]}, "run_times": {"relaxation_and_ground_state": ["The learned potential PET-MAD, first guess at the structure, which DFT may not use (11 atoms): 16 s on 4 vCPUs (AMD EPYC).", "r²SCAN single point, 10 runs (11 atoms): from 8 s to 48 s (both of those: 120 k-points, spin-polarised, light settings) on 4 vCPUs, summing to 3.2 min.", "r²SCAN single point, 13 runs (spin-polarised): from 4 s (22 atoms, 60 k-points, light settings) to 22 s (22 atoms, 96 k-points, light settings) on 16 vCPUs, summing to 2.7 min.", "r²SCAN relaxation, 3 runs: from 13 s (11 atoms, 252 k-points, spin-polarised, 10 steps) to 19 s (22 atoms, 30 k-points, spin-polarised, 6 steps) on 16 vCPUs, summing to 50 s.", "r²SCAN relaxation (11 atoms, 120 k-points, 7 steps): 30 s on 4 vCPUs (Intel Xeon).", "r²SCAN single point with band energies, 3 runs (22 atoms, 126 k-points, spin-polarised): from 12 s (bands at 57 k-points) to 45 s (bands at 34 k-points) on 16 vCPUs, summing to 91 s.", "Together these used 97 vCPU-minutes."]}}